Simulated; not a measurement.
{"material": "amorphous SiO₂/largely crystalline HfO₂ with an oxide layer of 75% Ag and 25% C", "family": "dipole layers between amorphous silica and largely crystalline hafnia", "design": {"dopant": "C", "codopant": "Ag", "share": 75}, "added_cations_1e14_per_cm2": {"Ag": 5.44, "C": 1.81}, "method": "Learned potentials made this structure. NEP89 quenched the two films, and PET-MAD relaxed them, and then, with every mass set to 25 u, melted the middle of the stack at 5000 K, held it at 3200 K for 4.5 ps, cooled it to 1400 K in 9 ps and then to 100 K, and relaxed it. r²SCAN at 500 eV (PAW, Γ point, dipole correction) then relaxed it for up to 12 steps, towards 0.12 eV/Å. Atoms tagged 0 stayed where the potentials put them, and those tagged 2 moved as one body. The undoped stacks' and crystalline oxides' values were calculated beforehand in the DFT code, with the same PAW files. A threshold shift is the vacuum step of a blank, which is the same stack with a layer of HfO₂, less this stack's. In trials with C alone, no chain of bonds joined the silica to the hafnia in 12 of 16 cells. The shift of such a cell is that of two separate faces with the oxide between them, and not of a bonded gate stack. About half of the carbon was free CO₂.", "check_against_measurements": "This method missed its check: for six elements, differences between mean shifts were 0.32 V off, where 0.25 was allowed and predicting no change gives 0.44. That supports a large change's direction, and not its size. The other quantities are unchecked. No measured shift was compared for Ag. No measured shift was compared for C.", "limits": "There is no silicon channel, gate metal or fixed charge, and the layer was put at the interface by hand. The potentials have no explicit long-range electrostatics. PET-MAD's energies favour large dipoles more than r²SCAN's do, so it probably exaggerates differences between layers. The slab's free faces can set its gap. The melt's height is fixed by an assumed volume for each oxide, which the added thickness mostly repeats.", "note": "This is one small glass. Its step scatters from glass to glass by 0.6 to 1.2 V, depending on the layer, so only the mean of many is a prediction. A state's shares are as the DFT code divides it among the atoms, and another division would give other shares.", "zero_of_the_shifts": "The blank only adds HfO₂ to HfO₂, which should shift nothing, yet its vacuum step lies 0.26 ± 0.05 V from that of the stack with no layer, for an unknown cause. So the zero of these shifts is unsure by about that much, and those from the blank were mostly more negative than the measured ones.", "threshold_shift_of_all_cells_V": {"mean": -0.906, "standard_error": 0.093, "cells": 125, "mean_from_the_stack_with_no_layer": -0.631}, "r2SCAN": {"vacuum_step_hafnia_less_silica_eV": -2.836, "slab_gap_eV": 1.211, "highest_filled_state_shares": {"O": 0.59, "Si": 0.03, "Hf": 0.0, "Ag": 0.37, "C": 0.0}, "lowest_empty_state_shares": {"O": 0.37, "Si": 0.02, "Hf": 0.08, "Ag": 0.53, "C": 0.0}, "threshold_shift_V": 1.146, "largest_force_left_eV_per_angstrom": 2.276, "dopants": {"Ag": {"effective_coordination_number": 2.9, "oxygen_bond_angstrom": 2.299, "share_of_its_oxygens_on_Si": 0.46, "share_of_its_oxygens_on_Hf": 0.46}, "C": {"effective_coordination_number": 2.45, "oxygen_bond_angstrom": 1.235, "share_of_its_oxygens_on_Si": 0.0, "share_of_its_oxygens_on_Hf": 0.4}}, "Si_O_Si_bridges": 45, "oxygens_on_one_Si": 6, "O_O_bonds": 0}, "structure_from_the_learned_potentials": {"cell_angstrom": [10.5, 10.5, 29.0], "elements": "O O O O O O O O O Si O O Si Si O Si Si Si O O O O O O O Si O O O O O Si O O O O O O O O O O Si Si Si O Si O O O Si O O O Si Si O O Si Si Si O Si O Si Si O O Si O Si Si O Hf O O O O O O O Hf Hf O O O Hf Hf O Hf O O O Hf Hf O Hf O O O Hf O O O O O O Hf O O O O Hf O O Hf O Hf Hf O O O O Hf O Hf O O O O O Hf O Hf Hf O Hf Hf O Hf O Hf O O Ag Ag Ag O Ag O O Ag O Ag O O O C C", "tags": "100100010010101110101101110110001101111000110010000000101110111110110000222121121221112121122211111112121211212221111122122112111222221221222122111111111111111", "positions_angstrom": [[2.536, 2.661, 10.25], [7.977, 2.748, 6.886], [0.426, 9.484, 7.468], [1.504, 1.664, 12.466], [2.584, 2.646, 5.758], [4.185, 0.449, 6.22], [9.515, 9.741, 5.282], [1.552, 5.723, 9.857], [2.039, 4.202, 7.785], [7.746, 1.691, 8.082], [0.062, 9.911, 12.252], [6.371, 1.012, 7.625], [2.621, 1.223, 9.465], [0.568, 9.525, 5.842], [6.132, 3.466, 13.591], [5.398, 5.298, 9.759], [1.459, 5.859, 11.442], [9.56, 9.828, 8.256], [6.344, 10.082, 10.31], [1.297, 8.131, 5.344], [8.092, 5.767, 12.677], [4.124, 0.68, 9.642], [8.597, 4.931, 5.644], [8.624, 8.201, 11.84], [7.49, 2.002, 9.661], [2.379, 2.915, 11.858], [0.085, 3.268, 6.256], [5.963, 2.466, 16.101], [5.817, 6.655, 10.452], [8.351, 9.051, 7.501], [9.152, 0.88, 8.086], [5.559, 10.349, 6.878], [3.776, 2.854, 12.664], [0.015, 6.342, 11.948], [2.138, 6.81, 7.52], [2.611, 9.654, 12.456], [9.64, 9.418, 9.802], [5.993, 1.719, 11.772], [1.692, 4.375, 12.125], [9.245, 4.48, 8.228], [2.243, 1.184, 7.911], [7.773, 6.522, 7.596], [8.925, 6.607, 11.61], [3.432, 8.351, 11.929], [9.147, 3.828, 6.72], [1.614, 5.299, 5.462], [5.323, 3.117, 12.22], [8.038, 7.598, 5.259], [1.598, 0.23, 5.509], [6.657, 4.666, 8.855], [1.607, 3.85, 6.266], [4.051, 5.562, 8.778], [10.165, 6.702, 6.624], [6.602, 9.758, 5.738], [7.026, 0.962, 10.821], [1.216, 6.734, 6.185], [1.605, 0.247, 10.275], [4.54, 8.022, 13.076], [4.917, 9.754, 9.633], [2.69, 1.112, 6.341], [6.986, 2.853, 14.872], [2.538, 6.98, 11.909], [9.248, 9.603, 11.357], [4.018, 8.707, 10.474], [1.447, 0.128, 11.889], [8.066, 5.465, 8.776], [5.198, 4.171, 10.994], [8.32, 0.402, 11.617], [8.619, 6.443, 6.223], [5.19, 9.317, 8.11], [2.451, 5.576, 8.533], [8.099, 9.102, 5.889], [5.549, 3.966, 21.924], [4.08, 7.466, 23.311], [2.784, 2.219, 23.686], [2.286, 4.721, 17.764], [5.226, 9.216, 23.737], [6.901, 7.296, 18.117], [9.96, 4.076, 18.055], [8.079, 3.967, 21.734], [4.286, 5.167, 16.806], [6.666, 5.716, 22.215], [1.415, 2.219, 22.211], [4.644, 3.523, 18.847], [9.463, 5.772, 19.91], [1.631, 9.195, 20.047], [1.416, 9.218, 22.209], [0.367, 5.793, 18.417], [10.477, 2.216, 23.738], [2.927, 0.324, 19.533], [4.447, 7.49, 18.058], [2.785, 9.221, 23.684], [2.783, 5.722, 23.685], [4.079, 0.466, 23.314], [8.477, 3.959, 19.593], [9.548, 2.2, 19.846], [2.978, 4.062, 19.685], [4.163, 5.789, 19.898], [2.385, 5.376, 15.663], [7.065, 4.124, 18.121], [5.62, 9.083, 18.375], [2.829, 7.468, 21.727], [3.134, 0.384, 15.061], [5.224, 5.715, 23.736], [2.172, 2.22, 19.98], [8.034, 5.719, 23.69], [4.734, 0.613, 18.384], [5.966, 2.268, 18.073], [0.299, 3.968, 21.925], [4.152, 9.184, 19.856], [0.3, 7.468, 21.924], [10.478, 9.218, 23.737], [9.33, 7.467, 23.317], [6.934, 9.24, 19.946], [9.441, 9.351, 19.447], [5.61, 5.666, 18.5], [9.599, 7.28, 17.866], [8.023, 0.109, 16.092], [4.078, 3.965, 23.315], [8.079, 0.468, 21.732], [6.929, 5.741, 20.117], [8.036, 2.22, 23.691], [8.081, 7.466, 21.732], [0.387, 9.118, 18.06], [1.622, 5.695, 20.056], [6.667, 2.218, 22.216], [6.419, 9.51, 16.477], [1.687, 0.182, 17.951], [2.799, 2.348, 16.242], [2.829, 0.468, 21.728], [5.551, 0.468, 21.924], [9.332, 0.466, 23.315], [0.301, 0.468, 21.92], [1.414, 5.719, 22.211], [3.021, 7.512, 19.584], [5.226, 2.217, 23.741], [6.667, 9.217, 22.214], [8.431, 0.636, 19.741], [5.553, 7.467, 21.923], [9.329, 3.967, 23.318], [8.035, 9.22, 23.689], [8.28, 7.455, 19.563], [2.827, 3.968, 21.73], [10.476, 5.718, 23.739], [0.5, 2.11, 17.834], [8.404, 5.674, 16.473], [9.543, 4.351, 13.641], [8.678, 6.165, 10.085], [5.414, 8.847, 14.787], [7.757, 1.397, 14.627], [1.645, 7.494, 18.042], [6.186, 6.672, 12.622], [7.707, 0.979, 17.84], [3.689, 6.426, 14.329], [8.13, 3.902, 15.273], [9.768, 9.849, 16.528], [6.936, 2.169, 20.02], [2.973, 1.365, 15.649], [3.023, 5.094, 16.7]]}, "structure_after_r2SCAN": {"cell_angstrom": [10.5, 10.5, 29.0], "elements": "O O O O O O O O O Si O O Si Si O Si Si Si O O O O O O O Si O O O O O Si O O O O O O O O O O Si Si Si O Si O O O Si O O O Si Si O O Si Si Si O Si O Si Si O O Si O Si Si O Hf O O O O O O O Hf Hf O O O Hf Hf O Hf O O O Hf Hf O Hf O O O Hf O O O O O O Hf O O O O Hf O O Hf O Hf Hf O O O O Hf O Hf O O O O O Hf O Hf Hf O Hf Hf O Hf O Hf O O Ag Ag Ag O Ag O O Ag O Ag O O O C C", "tags": "100100010010101110101101110110001101111000110010000000101110111110110000222121121221112121122211111112121211212221111122122112111222221221222122111111111111111", "positions_angstrom": [[2.402, 2.613, 10.224], [7.977, 2.748, 6.886], [0.426, 9.484, 7.468], [1.478, 1.575, 12.468], [2.584, 2.646, 5.758], [4.185, 0.449, 6.22], [9.515, 9.741, 5.282], [1.54, 5.688, 9.846], [2.039, 4.202, 7.785], [7.746, 1.691, 8.082], [0.042, 9.871, 12.253], [6.371, 1.012, 7.625], [2.576, 1.186, 9.464], [0.568, 9.525, 5.842], [5.822, 4.044, 13.229], [5.365, 5.255, 9.746], [1.47, 5.812, 11.431], [9.56, 9.828, 8.256], [6.282, 10.113, 10.375], [1.297, 8.131, 5.344], [8.22, 5.808, 12.782], [4.09, 0.679, 9.663], [8.597, 4.931, 5.644], [8.611, 8.182, 11.817], [7.493, 1.974, 9.674], [2.291, 2.848, 11.824], [0.085, 3.268, 6.256], [5.329, 3.177, 15.68], [5.742, 6.467, 10.669], [8.351, 9.051, 7.501], [9.152, 0.88, 8.086], [5.559, 10.349, 6.878], [3.718, 2.745, 12.588], [0.068, 6.404, 11.905], [2.138, 6.81, 7.52], [2.598, 9.542, 12.42], [9.616, 9.434, 9.803], [6.062, 1.813, 11.865], [1.68, 4.327, 12.112], [9.245, 4.48, 8.228], [2.243, 1.184, 7.911], [7.773, 6.522, 7.596], [8.973, 6.594, 11.621], [3.463, 8.25, 11.883], [9.147, 3.828, 6.72], [1.614, 5.299, 5.462], [5.193, 3.146, 12.022], [8.038, 7.598, 5.259], [1.598, 0.23, 5.509], [6.657, 4.666, 8.855], [1.607, 3.85, 6.266], [4.051, 5.562, 8.778], [10.165, 6.702, 6.624], [6.602, 9.758, 5.738], [7.011, 0.98, 10.862], [1.216, 6.734, 6.185], [1.585, 0.172, 10.256], [4.575, 7.95, 13.016], [4.888, 9.758, 9.633], [2.69, 1.112, 6.341], [6.554, 3.688, 14.669], [2.611, 6.856, 11.906], [9.226, 9.589, 11.358], [4.004, 8.655, 10.414], [1.444, 0.042, 11.869], [8.066, 5.465, 8.776], [4.974, 3.938, 10.672], [8.272, 0.362, 11.679], [8.619, 6.443, 6.223], [5.19, 9.317, 8.11], [2.451, 5.576, 8.533], [8.099, 9.102, 5.889], [4.653, 4.801, 21.48], [3.183, 8.301, 22.867], [1.887, 3.054, 23.242], [1.308, 5.574, 17.275], [4.33, 10.051, 23.293], [6.03, 8.095, 17.637], [9.07, 4.898, 17.65], [7.182, 4.802, 21.29], [3.264, 5.993, 16.275], [5.769, 6.551, 21.771], [0.518, 3.054, 21.767], [3.698, 4.343, 18.298], [8.545, 6.598, 19.481], [0.742, 10.027, 19.612], [0.52, 10.053, 21.765], [-0.561, 6.628, 17.977], [9.581, 3.051, 23.294], [2.042, 1.173, 19.09], [3.582, 8.285, 17.659], [1.888, 10.056, 23.24], [1.886, 6.557, 23.241], [3.183, 1.301, 22.87], [7.601, 4.779, 19.144], [8.695, 3.041, 19.463], [2.052, 4.886, 19.196], [3.256, 6.573, 19.469], [1.429, 5.696, 15.024], [6.147, 4.943, 17.742], [4.718, 9.916, 17.948], [1.933, 8.303, 21.283], [2.849, 0.652, 15.128], [4.328, 6.55, 23.293], [1.26, 3.055, 19.553], [7.137, 6.554, 23.246], [3.855, 1.459, 17.985], [5.123, 3.085, 17.653], [-0.597, 4.804, 21.481], [3.24, 10.012, 19.411], [-0.596, 8.303, 21.48], [9.581, 10.053, 23.293], [8.434, 8.302, 22.873], [6.039, 10.049, 19.505], [8.579, 10.196, 19.082], [4.71, 6.473, 18.071], [8.728, 8.167, 17.504], [7.25, 0.9, 15.737], [3.182, 4.8, 22.871], [7.183, 1.303, 21.288], [6.004, 6.618, 19.679], [7.139, 3.054, 23.248], [7.184, 8.302, 21.288], [-0.455, 9.924, 17.716], [0.711, 6.519, 19.61], [5.77, 3.053, 21.773], [5.564, 10.391, 16.132], [0.794, 1.045, 17.54], [2.112, 2.873, 15.457], [1.932, 1.303, 21.284], [4.655, 1.303, 21.48], [8.435, 1.301, 22.871], [-0.596, 1.303, 21.476], [0.518, 6.554, 21.767], [2.141, 8.317, 19.138], [4.329, 3.052, 23.297], [5.771, 10.052, 21.77], [7.601, 1.475, 19.323], [4.657, 8.302, 21.479], [8.433, 4.802, 22.874], [7.138, 10.055, 23.245], [7.384, 8.298, 19.111], [1.93, 4.803, 21.286], [9.58, 6.553, 23.295], [-0.38, 2.98, 17.223], [6.893, 7.02, 15.572], [9.593, 5.286, 14.62], [8.66, 6.135, 10.112], [5.173, 9.116, 14.58], [7.504, 2.359, 14.478], [0.779, 8.31, 17.612], [6.372, 6.814, 12.791], [6.894, 1.813, 17.459], [4.128, 5.626, 14.022], [7.411, 4.879, 15.276], [8.959, 10.647, 16.166], [6.053, 2.995, 19.594], [2.486, 1.759, 15.289], [2.004, 5.771, 16.133]]}, "run_times": ["melt and quench of 2 cells with the learned potential PET-MAD, 64 runs (159 atoms): 2,135 to 7,452 s each on 4 vCPUs (AMD EPYC, Intel Xeon).", "r²SCAN relaxation, 126 runs (159 atoms): 114 to 886 s each on 16 vCPUs (AMD EPYC, Intel Xeon).", "HSE06 single point, 4 runs (159 atoms): 567 to 666 s each on 16 vCPUs (AMD EPYC, Intel Xeon)."]}